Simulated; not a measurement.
{"formula": "Ta3TeI4Br3", "space_group": "P3m1", "property": "Bader charges", "method": {"name": "r²SCAN+rVV10, with Bader's analysis of the density", "program": "our DFT code", "known_error": "In our tests on over 100 crystals, our DFT code's and VASP's mean charges of an element differed by 0.01 e in the median, and by about 0.3 e at most, in perchlorates, where our DFT code's match a calculation with all the electrons."}, "notes": ["A Bader charge is not an oxidation state: in a salt it's usually smaller, and in an alloy it also counts how the atoms share the space.", "Our own script averages the atoms' charges, and gives any maximum of the density on a bond between two like atoms of a non-metal or metalloid to those atoms.", "The values leave out spin–orbit coupling."], "caution": "The crystal's structure or ground state is in some doubt; see the notes after the results.", "values": {"mean_charges_e": {"Ta": 1.36, "Te": -0.48, "I": -0.49, "Br": -0.54}, "mean_basin_volumes_Å3": {"Ta": 15.3, "Te": 34.3, "I": 38.8, "Br": 31.7}}, "structure": {"cell": {"a": 7.482, "c": 6.822}, "sites": [["Ta", "3d", 0.1301, 0.8699, 0], ["Te", "1a", 0, 0, 0.3099], ["I", "1b", "1/3", "2/3", 0.7748], ["I", "3d", 0.502, 0.498, 0.2242], ["Br", "3d", 0.8356, 0.1644, 0.7551]], "relaxed_in": "r²SCAN+rVV10", "starting_structure": "a calculated one, made by putting other elements into a structure from the Materials Project or the Crystallography Open Database and relaxing it with the learned potential PET-OMat"}, "ground_state": {"method": "r²SCAN+rVV10", "program": "our DFT code", "energy_above_hull_meV_per_atom": 0, "magnetic_order": "none"}, "notes_on_the_results": {"notes": ["The remaining notes are on the crystal's structure and ground state.", "At its size, the gap in r²SCAN+rVV10 is typically 20 to 40% too narrow, by our tests, and can be under half the real one."]}, "run_times": {"this_property": ["Our DFT code, r²SCAN+rVV10 single point with Bader charges (11 atoms, 150 k-points): 85 s on 4 vCPUs (Intel Xeon)."]}}